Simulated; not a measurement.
{"formula": "SrMg2Pd", "space_group": "Cmcm", "property": "phonon-limited electrical resistivity", "method": {"name": "Harmonic phonons and their coupling to the electrons by linear response in r²SCAN, without spin–orbit coupling, and then the Boltzmann equation, whose result our own script scales to the converged plasma energy", "program": "dft", "known_error": "In our tests it gave 0.35 to 1.6 times the measured resistivities of 37 compounds, and typically 0.85 times."}, "notes": ["The mesh of phonons stands for a supercell 11 Å wide. The electrons' smearing of 0.4 eV, with which the phonons were calculated, can hide a weak charge-density wave. For the sums over the Fermi surface, the phonons and their coupling were interpolated onto a much denser mesh.", "The resistivity that is given without an axis is the inverse of the conductivity's mean over directions, the mean free path is a mean too, and the plasma energy a root mean square.", "The mean free path isn't scaled to the converged plasma energy, and its convergence with the mesh for the Fermi surface wasn't checked. With an eighth of the points on the mesh for the Fermi surface, the resistivity comes out within 1%, and the wire's differs by under 1%. The full mesh's density of states is within 3% of the converged one. The phonons' own mesh wasn't refined. At q = (0, 0, 0.5), q = (0, 1, 0), q = (0.5, 0.5, 0) and q = (0.5, 0.5, 0.5) in the reciprocal axes of the cell that is given, where a distortion would double the primitive cell, the phonons are merely interpolated, so an instability there could be missed.", "In our tests on 20 superconductors, λ in r²SCAN was typically 1.5 times the value inferred from experiment."], "structure": {"cell": {"a": 4.366, "b": 11.33, "c": 8.205}, "sites": [["Sr", "4c", 0, 0.0529, 0.25], ["Mg", "8f", 0, 0.3333, 0.0606], ["Pd", "4c", 0, 0.7721, 0.25]], "relaxed_in": "r²SCAN", "starting_structure": "a calculated one from the Materials Project"}, "values": {"resistivity_300K_microohm_cm": 17, "resistivity_by_axis_300K_microohm_cm": {"a": 18, "b": 27, "c": 12}, "resistivity_rise_300K_percent_per_K": 0.36, "resistivity_77K_microohm_cm": 2.9, "resistivity_of_8nm_wire_along_best_of_three_axes_300K_microohm_cm": 20, "current_weighted_mean_free_path_300K_nm": 11, "drude_lifetime_300K_fs": 14, "electronic_thermal_conductivity_by_wiedemann_franz_300K_W_per_m_K": 44, "plasma_energy_eV": 4.5, "plasma_energy_by_axis_eV": {"a": 4.5, "b": 3.5, "c": 5.4}, "root_mean_square_fermi_speed_1e6_m_per_s": 0.58, "states_of_both_spins_at_fermi_level_per_eV_per_atom": 0.59, "electron_phonon_coupling_lambda": 0.32, "transport_electron_phonon_coupling": 0.3, "phonon_energy_below_which_half_of_the_transport_coupling_lies_meV": 12, "phonon_energy_below_which_half_of_the_resistivity_at_77K_lies_meV": 10}, "ground_state": {"method": "r²SCAN", "program": "dft", "energy_above_hull_meV_per_atom": 0, "magnetic_order": "none"}, "notes_on_the_results": {"notes": ["In μΩ cm, the resistivity is 1207 times the transport coupling, λ_tr, over the square of the plasma energy in eV, times 0.96 for how fully 300 K excites the phonons, and times 1.00 for the rest: the current favours the states that scatter least, and the bands change within kT of the Fermi level. The rise with temperature and the value at 77 K are by Ziman's formula, which at 77 K lay 10 to 80% above the full Boltzmann equation in our tests.", "The wire is a square one along c, the best of three directions at right angles, whose walls scatter every electron diffusely. Wires in other directions may differ: in our two tests on cubic metals, they gave up to 7% more in NiAl, and about twice as much in ReO₃."]}, "run_times": {"this_property": ["r²SCAN single point, 2 runs (8 atoms): 6 s (48 k-points) and 46 s (480 k-points) on 4 vCPUs (Intel Xeon).", "r²SCAN relaxation (8 atoms, 240 k-points, 5 steps): 10 s on 16 vCPUs (AMD EPYC).", "r²SCAN DFPT electron–phonon coupling with its ground state, Boltzmann resistivity and Eliashberg equations (8 atoms, 162 k-points, 6-point q-mesh, 3,072-point fine k- and q-mesh): 44 min on 60 vCPUs (Intel Xeon).", "Together these used 44 vCPU-hours."]}}